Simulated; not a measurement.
{"material": "amorphous Hf₆₃Ti₂₀La₁₇ oxide", "nominal_atomic_percent": {"Hf": 21.61, "La": 5.83, "O": 65.69, "Ti": 6.86}, "how_its_cells_were_made": "The learned potential PET-MAD-S 1.6 cooled 6 melts of about 102 atoms (starting temperature 4200 to 4300 K) at 92 to 95 K/ps, with its pressure corrected to DFT's, to 45% of their starting temperature, and then to 300 K in a few ps. VASP, in r²SCAN+rVV10 without spin, then relaxed each glass's atoms and volume at 0 K. Springs kept the hot anions from pairing. So fast a quench leaves more disorder than a real glass has, and the composition may really crystallise or unmix.", "cell": "Number 6 of 6. One cell's values scatter about the glass's.", "atoms_in_the_cell": {"Hf": 22, "La": 6, "O": 67, "Ti": 7}, "structure": {"method": "A learned potential's quench, last relaxed in r²SCAN+rVV10 by our DFT code.", "cubic_cell_side_angstrom": 10.836, "positions_angstrom": {"Hf": [[2.27, 3.89, 1.19], [3.95, 7.02, 1.08], [10.52, 8.98, 1.82], [1.32, 0.77, 0.24], [8.91, 1.37, 0.23], [2.92, 10.1, 6.11], [9.46, 4.96, 5.88], [6.47, 7.45, 9.73], [10.22, 9.37, 5.16], [7.84, 2.99, 3.84], [1.02, 7.06, 6.68], [0.76, 6.09, 3.23], [0.49, 3.5, 8.95], [7.39, 10.32, 8.69], [3.43, 9.15, 9.56], [5.35, 4.39, 2.15], [7.82, 7.85, 6.69], [0.64, 6.72, 10.42], [2.99, 9.81, 3.0], [6.84, 7.25, 2.88], [6.67, 0.14, 5.68], [10.46, 9.38, 8.88]], "La": [[5.49, 0.02, 0.98], [3.93, 5.08, 8.92], [9.2, 4.74, 1.22], [0.24, 1.72, 3.55], [3.91, 2.04, 4.43], [4.56, 6.99, 5.68]], "O": [[7.97, 0.9, 7.19], [0.5, 8.16, 3.56], [1.1, 9.05, 6.33], [2.07, 0.21, 4.41], [10.37, 0.23, 0.99], [7.31, 5.11, 2.57], [0.45, 4.94, 6.89], [10.41, 0.5, 5.66], [7.79, 0.11, 1.45], [1.73, 4.97, 10.18], [9.31, 3.55, 7.7], [4.74, 2.65, 8.91], [3.52, 8.91, 7.63], [4.21, 4.96, 0.48], [6.54, 9.49, 7.05], [4.36, 4.41, 6.11], [7.55, 5.79, 10.17], [3.32, 8.62, 4.63], [5.83, 2.89, 0.74], [2.26, 7.81, 10.64], [4.92, 6.34, 2.95], [5.7, 9.49, 9.72], [0.59, 4.22, 2.17], [3.06, 0.99, 7.13], [3.57, 0.34, 10.1], [2.36, 3.51, 7.87], [10.32, 8.53, 10.66], [1.85, 1.92, 1.78], [1.86, 5.96, 4.97], [7.43, 4.35, 5.47], [6.29, 9.28, 3.06], [8.91, 2.58, 2.18], [3.99, 9.0, 1.38], [3.56, 3.73, 2.72], [2.33, 6.11, 1.93], [8.19, 3.24, 10.25], [8.07, 8.44, 9.02], [4.76, 10.7, 5.35], [10.6, 6.73, 1.45], [9.92, 10.32, 3.33], [1.81, 3.13, 5.03], [9.83, 5.21, 3.92], [6.07, 6.94, 7.71], [9.38, 9.27, 7.15], [9.96, 7.16, 5.77], [2.15, 2.49, 10.11], [6.59, 4.08, 8.32], [4.42, 7.23, 9.85], [6.84, 7.16, 4.98], [4.14, 0.52, 2.68], [1.4, 10.19, 9.4], [2.78, 6.22, 7.28], [6.13, 7.35, 0.95], [0.22, 1.75, 7.94], [5.9, 3.03, 3.53], [10.11, 5.12, 9.73], [10.64, 2.4, 10.58], [6.88, 1.06, 9.95], [8.57, 8.31, 2.42], [8.14, 9.46, 5.02], [5.93, 2.08, 6.09], [9.21, 0.06, 9.49], [7.58, 0.97, 4.05], [0.39, 7.44, 8.53], [9.5, 2.86, 5.2], [1.55, 9.94, 1.63], [8.51, 6.01, 7.42]], "Ti": [[2.21, 4.4, 6.17], [8.42, 4.84, 8.85], [7.94, 10.06, 3.07], [6.4, 2.8, 9.9], [6.07, 3.76, 6.55], [3.23, 1.72, 8.75], [9.66, 1.71, 6.81]]}}, "density": {"method": "The volume that VASP's r²SCAN+rVV10 gave after the learned potential's quench.", "known_error": "It was 4% from the measured density (root mean square) in 45 oxide glasses and dense films.", "g_per_cm3": 8.05}, "thermal_conductivity": {"method": "Calculated by the harmonic theory of Allen and Feldman, in r²SCAN+rVV10 without spin, by our plane-wave PAW DFT code. That relaxed the cell's atoms again at its volume, to 0.003 eV/Å, and found its force constants by perturbation theory, at 500 eV and Γ. They were interpolated to 4×4×4 wavevectors, with the long-ranged forces of the Born charges. A mode's diffusivity sums its couplings to the others by the heat flux, and we gave that sum's delta function a Gaussian's standard deviation of 1.1 meV, which is four spacings of the lower half of the modes. The modes have Bose–Einstein statistics, and the structure is frozen at every temperature. Anharmonicity, the long free paths of sound waves, any electrons' heat and a film's interfaces are left out.", "known_error": "It usually reads low, and it failed its check on films. For about 55 bulk oxide glasses at room temperature, it gave a median 0.8 of the measured value, and 0.65 to 1.1 for eight in ten. About a quarter of those were measured as diffusivities, which we multiplied by our own heat capacities. For 19 oxide and nitride films the median was 0.8 too, but that range was 0.5 to 1.6, and it predicted the changes between one laboratory's films no better than assuming none. In–Zn and In–Ga–Zn oxides read 0.45 to 0.75, and no oxide of Hf or Zr could be checked. Other temperatures are nearly unchecked, and the cold values can be much lower still, as Si₃N₄'s was at 100 K.", "at_300_k_w_per_m_k": 0.856, "along_x_y_and_z_at_300_k_w_per_m_k": [0.825, 0.88, 0.864], "by_temperature_w_per_m_k": {"100 K": 0.412, "150 K": 0.577, "200 K": 0.701, "250 K": 0.792, "300 K": 0.856, "400 K": 0.938, "500 K": 0.983, "600 K": 1.01}}, "dielectric_response": {"method": "Perturbation theory in r²SCAN+rVV10 by our DFT code, on a shifted 2×2×2 mesh, with the ions' part from the harmonic modes at Γ. One soft mode can dominate that part in a cell.", "known_error": "These weren't themselves checked against measurements. In 356 oxide cells both constants were a median 2% above those of a method in VASP, whose static constant erred by about 25% against measured oxides. That one was 1.6 to 1.8 times too high for five of nine films with much La or Zr, and only 0.4 to 0.6 of the four highest measured constants, those of Nb₂O₅, SrTa₂O₆, LaLuO₃ and a bismuth borate.", "electronic_dielectric_constant": 4.63, "static_dielectric_constant": 24.4, "mean_born_charges_e": {"Hf": 5.11, "La": 4.36, "O": -2.57, "Ti": 4.77}}, "run_times": ["r²SCAN+rVV10 relaxation, perturbation theory with a field and Allen–Feldman sums in our DFT code (102 atoms): 855 s on 16 vCPUs (AMD EPYC)."]}